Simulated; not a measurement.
{"formula": "Ag4Zn3In", "space_group": "Immm", "property": "relaxed structure and formation energy", "method": {"name": "r²SCAN", "program": "dft", "known_error": "On alloys and other crystals with few anions or none in our tests, it missed measured formation enthalpies by 0.05 eV per atom and volumes by 1.5% on average. Its competing phases and elements may have used any of our builds. Put on one zero, their energies agreed within 0.13 meV per atom in nine of ten, but about one magnetic run in fifty ended in another state."}, "notes": ["DFT took every step of the relaxation. No distortion of lower symmetry was looked for, except any that an order of spins or orbitals brings, so the crystal may be unstable against one.", "The hull is built from a list of measured and predicted phases of these elements, in the same method. Most of those were relaxed by a learned potential and then loosely by DFT, which in a few left the potential's cell as it was.", "In our tests the cohesive energies of 22 transition metals missed by 0.4 eV per atom on average, and a compound carries its elements' errors in proportion.", "The states at the Fermi level are averaged over about 0.1 eV.", "A label such as Ag1 counts that element's sites, in the structure's order.", "The formation energy is relative to fcc Ag, hcp Zn and tetragonal In.", "Our list of phases has no other structure of this formula, so none was compared."], "caution": "Some of these results are doubtful; see the notes after them.", "values": {"formation_energy_eV_per_atom": 0.011, "energy_above_hull_meV_per_atom": 65, "cohesive_energy_eV_per_atom": 2.28, "band_gap_eV": 0.0, "states_at_fermi_level_per_eV_per_atom": 0.21, "unenhanced_sommerfeld_coefficient_mJ_per_K2_per_mol_of_atoms": 0.5, "density_g_per_cm3": 9.16, "volume_Å3_per_atom": 16.82, "magnetic_order": "none", "dimensions_of_bonding": 3, "is_polar": false, "nearest_neighbours_Å": {"Ag–Zn": 2.68, "Zn–In": 2.8}, "neighbours": {"Ag1": "4 Zn (2 at 2.69 and 2 at 2.72 Å), 4 Ag at 2.84 Å and 2 In at 3.15 Å", "Ag2": "4 Zn (2 at 2.68 and 2 at 2.88 Å), 6 Ag (4 at 2.84 and 2 at 3.22 Å) and 2 In at 3.06 Å", "Zn1": "4 Ag at 2.69 Å and 4 In at 2.80 Å", "Zn2": "6 Ag (2 at 2.68, 2 at 2.72 and 2 at 2.88 Å) and 6 Zn (4 at 2.83 and 2 at 3.22 Å)", "In": "4 Zn at 2.80 Å, 8 Ag (4 at 3.06 and 4 at 3.15 Å) and 2 In at 3.22 Å"}, "lowest_mixture_of_other_formulas": [{"formula": "Ag6Zn7", "space_group": "R-3m", "share_of_atoms": 0.696, "formation_energy_eV_per_atom": -0.052, "structure_is_from": "Alexandria"}, {"formula": "Ag3In", "space_group": "Pmmn", "share_of_atoms": 0.186, "formation_energy_eV_per_atom": -0.054, "structure_is_by_analogy": true}, {"formula": "AgIn2", "space_group": "Fm-3m", "share_of_atoms": 0.118, "formation_energy_eV_per_atom": -0.066, "structure_is_by_analogy": true}], "energy_above_that_mixture_meV_per_atom": 65}, "structure": {"cell": {"a": 3.223, "b": 4.59, "c": 18.196}, "sites": [["Ag", "4i", 0, 0, 0.1184], ["Ag", "4i", 0, 0, 0.3568], ["Zn", "2b", 0, 0.5, 0.5], ["Zn", "4j", 0.5, 0, 0.2388], ["In", "2d", 0.5, 0, 0.5]], "relaxed_in": "r²SCAN", "before_relaxation": {"source": "a calculated one from the Alexandria database", "space_group": "C2/m", "cell": {"a": 18.968, "b": 3.229, "c": 4.715, "beta": 103.73}, "sites": [["Ag", "4i", 0.1431, 0, 0.6526], ["Ag", "4i", 0.3818, 0, 0.8716], ["Zn", "2a", 0, 0, 0], ["Zn", "4i", 0.2383, 0, 0.24], ["In", "2d", 0, 0.5, 0.5]]}}, "notes_on_the_results": {"notes": ["The crystal's relaxation began in space group C2/m with 8 atoms in the primitive cell, and ended within 0.03 Å of the higher symmetry of space group Immm.", "Started from a learned potential's guess instead, DFT relaxes the crystal into another form, which isn't clearly lower.", "The AgIn₂ in the mixture lies 19 meV per atom below a measured form, which is in space group I4/mcm (COD 1509415).", "No lower state came from starting with parallel spins."]}, "run_times": {"relaxation_and_ground_state": ["The learned potential PET-MAD, first guess at the structure, which DFT may not use (8 atoms): 28 s on 4 vCPUs (AMD EPYC).", "r²SCAN single point, 6 runs (8 atoms): from 10 s (240 k-points, light settings) to 21 s (240 k-points, spin-polarised, light settings) on 4 vCPUs, summing to 87 s.", "r²SCAN single point, 3 runs (8 atoms): from 8 s (288 k-points, spin-polarised, light settings) to 9 s (720 k-points) on 16 vCPUs (AMD EPYC), summing to 25 s.", "r²SCAN relaxation, 4 runs (8 atoms): from 12 s (320 k-points, 6 steps) to 40 s (640 k-points, 14 steps) on 16 vCPUs (AMD EPYC), summing to 91 s.", "r²SCAN relaxation (8 atoms, 96 k-points, 5 steps): 8 s on 4 vCPUs (AMD EPYC).", "r²SCAN single point with band energies (8 atoms, 405 k-points, bands at 432 k-points): 13 s on 16 vCPUs (AMD EPYC).", "Together these used 43 vCPU-minutes."]}}